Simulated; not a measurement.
{"formula": "Y2Sc2Si2C", "space_group": "I4/mmm", "property": "relaxed structure and formation energy", "method": {"name": "r²SCAN", "program": "dft", "known_error": "On alloys and other crystals with few anions or none in our tests, it missed measured formation enthalpies by 0.05 eV per atom and volumes by 1.5% on average. Its competing phases and elements may have used one too. Put on one zero, their energies agreed within 0.13 meV per atom in nine of ten, but about one magnetic run in fifty ended in another state."}, "notes": ["A learned potential took the relaxation's first steps, and DFT finished it. No distortion of lower symmetry was looked for, except any that an order of spins or orbitals brings, so the crystal may be unstable against one.", "The hull is built from a list of measured and predicted phases of these elements, in the same method. Most of those were relaxed by a learned potential and then loosely by DFT, which in a few left the potential's cell as it was.", "In our tests the cohesive energies of 22 transition metals missed by 0.4 eV per atom on average, and a compound carries its elements' errors in proportion.", "The states at the Fermi level are averaged over about 0.1 eV.", "Our list of phases has no other structure of this formula, so none was compared."], "values": {"formation_energy_eV_per_atom": -0.884, "energy_above_hull_meV_per_atom": 0, "cohesive_energy_eV_per_atom": 5.63, "band_gap_eV": 0.0, "states_at_fermi_level_per_eV_per_atom": 0.06, "unenhanced_sommerfeld_coefficient_mJ_per_K2_per_mol_of_atoms": 0.14, "density_g_per_cm3": 3.88, "volume_Å3_per_atom": 20.56, "magnetic_order": "none", "dimensions_of_bonding": 3, "is_polar": false, "nearest_neighbours_Å": {"Sc–C": 2.19, "Y–C": 2.49, "Sc–Si": 2.96}, "neighbours": {"Y": "1 C at 2.49 Å, 5 Si (1 at 3.03 and 4 at 3.14 Å) and 4 Sc at 3.31 Å", "Sc": "2 C at 2.19 Å (180° apart), 4 Si at 2.96 Å, 4 Sc at 3.10 Å and 4 Y at 3.31 Å", "Si": "4 Sc at 2.96 Å and 5 Y (1 at 3.03 and 4 at 3.14 Å)", "C": "4 Sc at 2.19 Å and 2 Y at 2.49 Å [CSc₄Y₂ octahedron]"}, "shortest_distances_of_other_pairs_Å": {"Si–Si": 3.97, "Y–Y": 4.0}, "lowest_mixture_of_other_formulas": [{"formula": "Sc3SiC", "space_group": "Pm-3m", "share_of_atoms": 0.33, "formation_energy_eV_per_atom": -0.78, "structure_is_by_analogy": true}, {"formula": "Y15Si9C", "space_group": "P6_3mc", "share_of_atoms": 0.275, "formation_energy_eV_per_atom": -0.794, "structure_is_by_analogy": true}, {"formula": "YSi", "space_group": "Cmcm", "share_of_atoms": 0.242, "formation_energy_eV_per_atom": -0.9, "structure_is_from": "the Materials Project"}, {"formula": "Sc4C3", "space_group": "I-43d", "share_of_atoms": 0.154, "formation_energy_eV_per_atom": -0.641, "structure_is_from": "the Materials Project"}], "energy_above_that_mixture_meV_per_atom": -92}, "structure": {"cell": {"a": 4.381, "c": 14.994}, "sites": [["Y", "4e", 0, 0, 0.1658], ["Sc", "4c", 0, 0.5, 0], ["Si", "4e", 0, 0, 0.3677], ["C", "2a", 0, 0, 0]], "relaxed_in": "r²SCAN", "before_relaxation": {"source": "a calculated one from the Alexandria database", "space_group": "I4/mmm", "cell": {"a": 4.386, "c": 14.996}, "sites": [["Y", "4e", 0, 0, 0.1663], ["Sc", "4c", 0, 0.5, 0], ["Si", "4e", 0, 0, 0.368], ["C", "2a", 0, 0, 0]]}}, "notes_on_the_results": {"notes": ["The formation energy is relative to hcp Y (ferromagnetic in r²SCAN, unlike the real metal; the moments lower that metal by about 40 meV per Y atom), hcp Sc (ferromagnetic in r²SCAN, unlike the real metal; the moments lower that metal by about 40 meV per Sc atom), diamond Si and graphite.", "The relaxed crystal is itself among the listed phases, one from Alexandria.", "No lower state came from starting with parallel spins.", "It has no gap, as the valence and conduction bands overlap, by at least 0.29 eV."]}, "run_times": {"relaxation_and_ground_state": ["The learned potential PET-MAD, first guess at the structure, which DFT may not use (7 atoms): 8 s on 4 vCPUs (AMD EPYC).", "r²SCAN single point, 5 runs (7 atoms): from 5 s (64 k-points, spin-polarised) to 14 s (243 k-points, spin-polarised, light settings) on 4 vCPUs (AMD EPYC), summing to 45 s.", "r²SCAN relaxation (7 atoms, 288 k-points, 5 steps): 16 s on 4 vCPUs (AMD EPYC).", "r²SCAN single point with band energies, 3 runs (7 atoms, 400 k-points): from 6 s (bands at 13 k-points) to 22 s (bands at 172 k-points) on 4 vCPUs (AMD EPYC), summing to 39 s.", "r²SCAN single point with band energies (7 atoms, 400 k-points, bands at 547 k-points): 12 s on 16 vCPUs (AMD EPYC).", "Together these used 10 vCPU-minutes."]}}